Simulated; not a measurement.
{"formula": "BaCaAuSi3", "space_group": "Fmmm", "property": "optical response and colour of a metal", "method": {"name": "r²SCAN", "program": "dft", "known_error": "In our tests on 21 metals, its reflectance near 633 nm missed the measured one by 4 percentage points in the median, but by 19 to 28 in copper, TiN and AuAl₂, and in an earlier test by 38 in VN."}, "notes": ["The spectrum is that of independent particles, without local fields or spin–orbit coupling. The free electrons' damping isn't calculated, but taken as 0.1 eV. The transitions between bands are smeared by 0.1 eV, and their lifetimes, which would smooth peaks and dips, are left out.", "A reflectance is a flat surface's at normal incidence, and the colour is that of its mirror reflection in daylight. They and ε are means over polarisations. The film is free-standing and has that mean ε, and the sunlight is AM1.5G. The sphere is far smaller than the wavelength, and a value for a range is a mean over photon energy.", "The lowest plasmon is taken as the first energy at which ε₁ rises through zero with an ε₂ under 2, or under 5 if that zero is sharp. The strongest peak of energy loss can lie far higher. Over 8 eV ε₁ often grazes zero, so the plasmon can be many eV wide, and another zero could have counted. Its energy hasn't been tested against measurement."], "structure": {"cell": {"a": 8.384, "b": 9.505, "c": 14.447}, "sites": [["Ba", "8h", 0, 0.2487, 0], ["Ca", "8f", 0.25, 0.25, 0.25], ["Au", "8i", 0, 0, 0.33], ["Si", "8i", 0, 0, 0.1645], ["Si", "16n", 0.2461, 0, 0.084]], "relaxed_in": "r²SCAN", "starting_structure": "a calculated one from the Open Quantum Materials Database"}, "values": {"unscreened_plasma_energy_of_free_electrons_eV": 1.74, "least_unscreened_plasma_energy_over_polarisations_eV": 1.4, "polarisation_of_plasmon_and_onset": "along c", "lowest_plasmon_eV": 12.36, "interband_onset_eV": null, "reflectance_percent": {"450 nm": 43, "550 nm": 44, "633 nm": 40, "650 nm": 40}, "permittivity_at_633_nm": {"ε1": 12, "ε2": 14}, "interband_ε2": {"0.5 eV": 25, "0.75 eV": 21, "1 eV": 10, "1.25 eV": 8.5, "1.5 eV": 10, "2 eV": 14, "3 eV": 13, "5 eV": 7.3}, "colour_CIELAB": {"L*": 71, "a*": -4, "b*": 0, "C*": 4}, "sunlight_absorbed_by_an_opaque_piece_percent": 58, "daylight_through_a_10_nm_film_percent": 26, "width_of_hyperbolic_range_eV": 0.0, "absorption_of_a_small_sphere_in_water_um2_per_um3": {"400 to 700 nm": 10, "700 to 1350 nm": 5.6}, "mean_interband_ε2_from_800_to_2500_nm": 15}, "ground_state": {"method": "r²SCAN", "program": "dft", "energy_above_hull_meV_per_atom": 33, "magnetic_order": "none"}, "notes_on_the_results": {"notes": ["The free electrons' plasma energy is 1.74 eV (1.9 along a, 1.4 along b and 1.9 along c). The plasmon is given for light polarised along c, where the crystal conducts best. That polarisation's ε₁ first rises through zero at 0.28 eV, but with an ε₂ of 42 that is too damped to count as a plasmon. The lowest zero that is sharp, or has little loss, is the plasmon at 12.36 eV.", "Up to 8 eV, the mean ε₂ of the transitions between bands has local peaks of 28 at 0.6 eV and 18 at 2.3 eV. For light polarised along c, the ε₂ of the transitions between bands is already over 1 at 0.3 eV, the lowest energy that is looked at, so no onset is given. A clear window, in which it stays under 1 just above the plasmon, is looked for only where the plasmon lies under 5 eV.", "At 633 nm, by axis, ε is 16 + 18i along a, 6.2 + 3.9i along b and 13 + 20i along c. Depending on the polarisation, it reflects 47% along a, 23% along b and 49% along c, a contrast of 26 points.", "Between 0.5 and 5 eV, a small sphere of it in water absorbs with its most prominent peak at 1.02 eV, where its cross-section for each volume is 6.6 μm² per μm³ and ε is 0.67 + 8.4i for the polarisation that absorbs most. By 5 eV that cross-section has risen further, to 71. The sphere's plasmon needs ε₁ near −3.5 and a small ε₂.", "From 3.48 eV to 5.57 eV, ε₁ is negative for one polarisation and positive for another, and that is the widest of several such stretches. But to count as hyperbolic it has to be larger in size than ε₂ in both, and no such range is 0.05 eV wide. Within that stretch it comes nearest at 4.64 eV, where ε is −3.4 + 7.0i along a, 5.0 + 7.6i along b and −4.4 + 6.6i along c."]}, "run_times": {"this_property": ["r²SCAN single point with independent-particle optics (12 atoms, 243 k-points, 153 bands, k·p interpolation between the k-points): 1.8 min on 4 vCPUs (AMD EPYC)."]}}